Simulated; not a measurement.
{"pair": "H–Ir", "atomic_numbers": [1, 77], "series": ["Short-range repulsion between H and another atom", "Short-range repulsion between Ir and another atom"], "about": "The energy of two neutral atoms as they're pushed together, over that of the separate atoms in the same method. It sets how an ion scatters and slows in plasma etching, sputtering and implantation. Each value is that of the lowest electronic state found with the nuclei at rest. A real collision can be too fast to stay in that state, and can eject electrons, and in a solid the neighbours change the last few eV.", "method": "All-electron calculations in PySCF, spin-unrestricted, with scalar relativity (spin-free X2C), Gaussian nuclei, density fitting and no spin–orbit coupling. The basis is Dyall's uncontracted all-electron triple-zeta one, to which we added even-tempered diffuse functions, and d and f functions in its gaps. It has no counterpoise correction. Of the functionals, r²SCAN is the main one, and only ωB97M-V has a term for dispersion.", "search": "At each distance r²SCAN searched the spins and the numbers of filled σ, π, δ and φ orbitals, in the like double-zeta basis, with real orbitals and the symmetry C2v. It moved one electron at a time, tried the neighbouring distances' configurations and orbitals, and tried opposite spins on the two atoms. The other methods ranked up to twelve of its configurations within 2 eV of its lowest, in that basis. Its own lowest few and each of theirs were then run in the triple-zeta basis, where each method gives its lowest. They all start from r²SCAN's orbitals, so they can miss a state that it puts higher or lacks, as where Hartree–Fock would part the two spins further, or slide into another of the same symmetry. No solution's stability was tested, so one may be a saddle point, and too high. For each free atom, up to eight within 2 eV were run in every method. A d-block atom was also run from every high-spin filling of its s and d orbitals, and of their hybrids. Under about 100 eV, Hartree–Fock then made a like search of its own for the pair, and gives the lower of its two results. MP2 and CCSD(T) weren't run on that search's states.", "correlated_methods": "CCSD(T) is unrestricted MP2 in the triple-zeta basis, plus the difference between CCSD(T) and MP2 in the double-zeta one, without its highest empty orbitals. For the pair it's the lowest over the configurations that are lowest in r²SCAN, ωB97M-V or MP2. A run with an amplitude over 0.6 has broken down, and isn't counted, for the pair or for an atom. CCSD(T) also needs the same Hartree–Fock determinant in both bases. So under 100 eV it isn't given where a jump in the difference between their MP2 correlation energies suggests otherwise, as at about 0.2% of points. MP2 and CCSD(T) correlate the outer 32 of the 78 electrons, and are given only at distances where a gap still lies between those and the rest. In MP2 tests of four heavy pairs that freeze shallow shells, that raised the repulsion by up to 4% at 20 to 110 eV, and by up to 16% at a few eV.", "formulas": "ZBL, Kr–C and Molière aren't calculations of this pair. They're the general screened Coulomb formulas that simulators of sputtering and implantation use, with the last two on Firsov's screening length, as in SDTrimSP's manual (Mutzke et al., report IPP 2019-02).", "numerical_checks": "A sample of 89 pairs was searched again, about twice as widely. Atoms with open d shells are the hardest to search, and there is one such atom in 39 of those pairs, and two in 14. Of the sample's 1845 distances, the second search was over 0.05 eV lower at 5 (at worst by 0.08 eV, for Mg–La at 2.2 Å, or 4% of its energy of 2.11 eV), and the first at 4 (at worst by 0.12 eV, for Br–Zr at 2 Å, or 7.1% of its energy of -1.67 eV). At 24 test geometries of 12 pairs, a much finer grid, exact integrals on the same density, and dropping fewer nearly dependent functions each moved r²SCAN's repulsion by at most 0.004 eV, and at most 0.7%.", "lab_check": "This sort of pair hasn't been checked against measurements, which we have only for pairs of noble gases. Pairs of noble gases missed our check against 26 curves of 14 pairs, which were fitted to the scattering of fast beams between 1954 and 1974, and mostly come from one review (Leonas, Sov. Phys. Usp. 15, 266 (1973)). At the middles of those curves, from 0.4 to 78 eV, r²SCAN's closest approach is off by a mean 5.4% (the mark was 5%, the signed mean is +3.7% and the worst 13%), CCSD(T)'s by 5.4% and the ZBL formula's by 9.7%. In its changes between pairs, of a mean 0.61 Å, r²SCAN is off by 21% (the mark was a third), with the right sign in 219 of the 222 over 0.1 Å.", "doubts": ["All the methods lack spin–orbit coupling, which is strong in Ir. In rough tests of six pairs with W, Pt, Pb or Bi (smeared r²SCAN without spin, in the double-zeta basis), it raised the repulsion by 8 to 48% at 2 to 5 eV, and moved it by up to 5% near 35 eV, and by at most 0.6% over 200 eV. So the last few eV are probably too low, and the free atom's spin needn't be the real one's."], "free_atoms_in_r²SCAN": {"H": {"spin": 1, "highest_filled_level_eV": -8.03}, "Ir": {"spin": 3, "highest_filled_level_eV": -5.71}}, "energies_eV": [{"distance_Å": 0.07, "r²SCAN": 8347.0, "LDA": 8346.3, "PBE0": 8346.3, "ωB97M-V": 8346.4, "Hartree–Fock": 8347.3, "MP2": 8345.8, "CCSD(T)": 8346.0, "ZBL": 9221.4, "Kr–C": 8791.8, "Molière": 8381.1}, {"distance_Å": 0.1, "r²SCAN": 4750.6, "LDA": 4749.7, "PBE0": 4749.9, "ωB97M-V": 4750.0, "Hartree–Fock": 4750.8, "MP2": 4749.3, "CCSD(T)": 4749.6, "ZBL": 5360.1, "Kr–C": 5008.3, "Molière": 4789.9}, {"distance_Å": 0.125, "r²SCAN": 3248.3, "LDA": 3247.3, "PBE0": 3247.7, "ωB97M-V": 3247.7, "Hartree–Fock": 3248.6, "MP2": 3247.1, "CCSD(T)": 3247.4, "ZBL": 3716.2, "Kr–C": 3426.2, "Molière": 3282.6}, {"distance_Å": 0.15, "r²SCAN": 2321.4, "LDA": 2320.5, "PBE0": 2320.8, "ωB97M-V": 2320.9, "Hartree–Fock": 2321.6, "MP2": 2320.1, "CCSD(T)": 2320.3, "ZBL": 2704.7, "Kr–C": 2468.2, "Molière": 2369.7}, {"distance_Å": 0.2, "r²SCAN": 1287.7, "LDA": 1287.3, "PBE0": 1287.4, "ωB97M-V": 1287.3, "Hartree–Fock": 1287.9, "MP2": 1286.3, "CCSD(T)": 1286.6, "ZBL": 1573.7, "Kr–C": 1417.4, "Molière": 1373.6}, {"distance_Å": 0.25, "r²SCAN": 783.3, "LDA": 782.9, "PBE0": 783.1, "ωB97M-V": 783.0, "Hartree–Fock": 783.7, "MP2": 782.0, "CCSD(T)": 782.3, "ZBL": 993.3, "Kr–C": 888.1, "Molière": 877.3}, {"distance_Å": 0.3, "r²SCAN": 513.2, "LDA": 512.6, "PBE0": 513.0, "ωB97M-V": 513.0, "Hartree–Fock": 514.1, "MP2": 512.0, "CCSD(T)": 512.4, "ZBL": 662.1, "Kr–C": 588.8, "Molière": 598.1}, {"distance_Å": 0.35, "r²SCAN": 353.1, "LDA": 352.3, "PBE0": 353.0, "ωB97M-V": 353.0, "Hartree–Fock": 354.5, "MP2": 352.1, "CCSD(T)": 352.6, "ZBL": 459.3, "Kr–C": 406.1, "Molière": 426.9}, {"distance_Å": 0.4, "r²SCAN": 250.0, "LDA": 249.2, "PBE0": 249.9, "ωB97M-V": 249.9, "Hartree–Fock": 251.6, "MP2": 249.2, "CCSD(T)": 249.7, "ZBL": 328.7, "Kr–C": 288.7, "Molière": 314.9}, {"distance_Å": 0.45, "r²SCAN": 180.0, "LDA": 179.2, "PBE0": 180.0, "ωB97M-V": 180.0, "Hartree–Fock": 181.7, "MP2": 179.3, "CCSD(T)": 179.8, "ZBL": 241.2, "Kr–C": 210.2, "Molière": 238.0}, {"distance_Å": 0.5, "r²SCAN": 131.2, "LDA": 130.3, "PBE0": 131.2, "ωB97M-V": 131.1, "Hartree–Fock": 132.9, "MP2": 130.4, "CCSD(T)": 130.8, "ZBL": 180.8, "Kr–C": 156.1, "Molière": 183.1}, {"distance_Å": 0.6, "r²SCAN": 71.42, "LDA": 70.48, "PBE0": 71.38, "ωB97M-V": 71.29, "Hartree–Fock": 73.09, "MP2": 70.66, "CCSD(T)": 71.02, "ZBL": 106.7, "Kr–C": 90.35, "Molière": 112.6}, {"distance_Å": 0.7, "r²SCAN": 39.54, "LDA": 38.59, "PBE0": 39.49, "ωB97M-V": 39.42, "Hartree–Fock": 41.23, "MP2": 38.88, "CCSD(T)": 39.23, "ZBL": 66.29, "Kr–C": 54.98, "Molière": 71.67}, {"distance_Å": 0.8, "r²SCAN": 21.65, "LDA": 20.68, "PBE0": 21.61, "ωB97M-V": 21.55, "Hartree–Fock": 23.41, "MP2": 21.06, "CCSD(T)": 21.39, "ZBL": 42.78, "Kr–C": 34.77, "Molière": 46.7}, {"distance_Å": 0.9, "r²SCAN": 11.19, "LDA": 10.21, "PBE0": 11.18, "ωB97M-V": 11.13, "Hartree–Fock": 13.04, "MP2": 10.66, "CCSD(T)": 10.98, "ZBL": 28.44, "Kr–C": 22.65, "Molière": 30.95}, {"distance_Å": 1.0, "r²SCAN": 4.861, "LDA": 3.948, "PBE0": 4.936, "ωB97M-V": 4.89, "Hartree–Fock": 6.836, "MP2": 4.467, "CCSD(T)": 4.756, "ZBL": 19.36, "Kr–C": 15.1, "Molière": 20.78}, {"distance_Å": 1.1, "r²SCAN": 1.034, "LDA": 0.191, "PBE0": 1.135, "ωB97M-V": 1.143, "Hartree–Fock": 3.025, "MP2": 0.783, "CCSD(T)": 1.03, "ZBL": 13.43, "Kr–C": 10.25, "Molière": 14.09}, {"distance_Å": 1.2, "r²SCAN": -1.24, "LDA": -2.019, "PBE0": -1.122, "ωB97M-V": -1.068, "Hartree–Fock": 0.731, "MP2": -1.347, "CCSD(T)": -1.152, "ZBL": 9.476, "Kr–C": 7.059, "Molière": 9.641}, {"distance_Å": 1.3, "r²SCAN": -2.527, "LDA": -3.253, "PBE0": -2.4, "ωB97M-V": -2.308, "Hartree–Fock": -0.602, "MP2": -2.506, "CCSD(T)": -2.359, "ZBL": 6.784, "Kr–C": 4.915, "Molière": 6.64}], "closest_approach": {"about": "The turning point of a head-on collision with that energy in the centre-of-mass frame, by interpolating each method's energies.", "values": [{"energy_eV": 1, "distance_Å": {"r²SCAN": 1.101, "LDA": 1.073, "PBE0": 1.105, "ωB97M-V": 1.105, "Hartree–Fock": 1.185, "MP2": 1.092, "CCSD(T)": 1.101, "ZBL": 1.958, "Kr–C": 1.766, "Molière": 1.83}, "formulas'_errors_in_%_of_r²SCAN's_distance": {"ZBL": 77.8, "Kr–C": 60.4, "Molière": 66.2}, "of_the_methods_but_Hartree–Fock": {"spread_in_%_of_r²SCAN's_distance": 2.9, "against_ZBL": "all stop the atoms closer together"}}, {"energy_eV": 3, "distance_Å": {"r²SCAN": 1.042, "LDA": 1.021, "PBE0": 1.045, "ωB97M-V": 1.044, "Hartree–Fock": 1.101, "MP2": 1.034, "CCSD(T)": 1.041, "ZBL": 1.562, "Kr–C": 1.441, "Molière": 1.518}, "formulas'_errors_in_%_of_r²SCAN's_distance": {"ZBL": 49.9, "Kr–C": 38.2, "Molière": 45.7}, "of_the_methods_but_Hartree–Fock": {"spread_in_%_of_r²SCAN's_distance": 2.3, "against_ZBL": "all stop the atoms closer together"}}, {"energy_eV": 10, "distance_Å": {"r²SCAN": 0.915, "LDA": 0.903, "PBE0": 0.915, "ωB97M-V": 0.915, "Hartree–Fock": 0.943, "MP2": 0.909, "CCSD(T)": 0.913, "ZBL": 1.184, "Kr–C": 1.107, "Molière": 1.19}, "formulas'_errors_in_%_of_r²SCAN's_distance": {"ZBL": 29.4, "Kr–C": 20.9, "Molière": 30.0}, "of_the_methods_but_Hartree–Fock": {"spread_in_%_of_r²SCAN's_distance": 1.4, "against_ZBL": "all stop the atoms closer together"}}, {"energy_eV": 30, "distance_Å": {"r²SCAN": 0.746, "LDA": 0.741, "PBE0": 0.746, "ωB97M-V": 0.746, "Hartree–Fock": 0.756, "MP2": 0.743, "CCSD(T)": 0.745, "ZBL": 0.887, "Kr–C": 0.834, "Molière": 0.908}, "formulas'_errors_in_%_of_r²SCAN's_distance": {"ZBL": 18.8, "Kr–C": 11.7, "Molière": 21.6}, "of_the_methods_but_Hartree–Fock": {"spread_in_%_of_r²SCAN's_distance": 0.7, "against_ZBL": "all stop the atoms closer together"}}, {"energy_eV": 100, "distance_Å": {"r²SCAN": 0.544, "LDA": 0.542, "PBE0": 0.544, "ωB97M-V": 0.544, "Hartree–Fock": 0.547, "MP2": 0.543, "CCSD(T)": 0.543, "ZBL": 0.613, "Kr–C": 0.581, "Molière": 0.626}, "formulas'_errors_in_%_of_r²SCAN's_distance": {"ZBL": 12.7, "Kr–C": 6.7, "Molière": 15.0}, "of_the_methods_but_Hartree–Fock": {"spread_in_%_of_r²SCAN's_distance": 0.3, "against_ZBL": "all stop the atoms closer together"}}, {"energy_eV": 300, "distance_Å": {"r²SCAN": 0.3732, "LDA": 0.3728, "PBE0": 0.3732, "ωB97M-V": 0.3732, "Hartree–Fock": 0.3739, "MP2": 0.3728, "CCSD(T)": 0.373, "ZBL": 0.4144, "Kr–C": 0.3942, "Molière": 0.4084}, "formulas'_errors_in_%_of_r²SCAN's_distance": {"ZBL": 11.0, "Kr–C": 5.6, "Molière": 9.4}, "of_the_methods_but_Hartree–Fock": {"spread_in_%_of_r²SCAN's_distance": 0.1, "against_ZBL": "all stop the atoms closer together"}}, {"energy_eV": 1000, "distance_Å": {"r²SCAN": 0.2244, "LDA": 0.2244, "PBE0": 0.2244, "ωB97M-V": 0.2244, "Hartree–Fock": 0.2244, "MP2": 0.2243, "CCSD(T)": 0.2243, "ZBL": 0.2492, "Kr–C": 0.2366, "Molière": 0.2345}, "formulas'_errors_in_%_of_r²SCAN's_distance": {"ZBL": 11.1, "Kr–C": 5.4, "Molière": 4.5}, "of_the_methods_but_Hartree–Fock": {"spread_in_%_of_r²SCAN's_distance": 0.1, "against_ZBL": "all stop the atoms closer together"}}, {"energy_eV": 3000, "distance_Å": {"r²SCAN": 0.1307, "LDA": 0.1307, "PBE0": 0.1307, "ωB97M-V": 0.1307, "Hartree–Fock": 0.1307, "MP2": 0.1307, "CCSD(T)": 0.1307, "ZBL": 0.1415, "Kr–C": 0.1347, "Molière": 0.1316}, "formulas'_errors_in_%_of_r²SCAN's_distance": {"ZBL": 8.3, "Kr–C": 3.1, "Molière": 0.7}, "of_the_methods_but_Hartree–Fock": {"spread_in_%_of_r²SCAN's_distance": 0.0, "against_ZBL": "all stop the atoms closer together"}}]}, "momentum_transfer_cross_section": {"about": "The classical scattering integral of 1 − cos θ over the impact area, at that energy in the centre-of-mass frame, by our own quadrature. A calculated curve counts only where it's positive, so the pair's attraction is left out. The nuclear stopping is the energy that the moving atom loses to one at rest, integrated over the impact area, and so is that area times half its loss in a head-on collision. It's for the elements' mean masses, and leaves out electronic stopping.", "values": [{"energy_eV": 100, "area_Å²": {"r²SCAN": 1.17, "LDA": 1.16, "PBE0": 1.17, "ωB97M-V": 1.17, "Hartree–Fock": 1.18, "MP2": 1.16, "CCSD(T)": 1.17, "ZBL": 1.51, "Kr–C": 1.35, "Molière": 1.59}, "formulas'_errors_in_%_of_r²SCAN's_area": {"ZBL": 29.3, "Kr–C": 15.4, "Molière": 36.3}, "nuclear_stopping": {"H on Ir": {"energy_in_the_laboratory_eV": 101, "eV_Å²": {"r²SCAN": 1.22, "ZBL": 1.58}}, "Ir on H": {"energy_in_the_laboratory_eV": 19169, "eV_Å²": {"r²SCAN": 233.0, "ZBL": 301.0}}}}, {"energy_eV": 300, "area_Å²": {"r²SCAN": 0.591, "LDA": 0.589, "PBE0": 0.591, "ωB97M-V": 0.591, "Hartree–Fock": 0.593, "MP2": 0.589, "CCSD(T)": 0.59, "ZBL": 0.727, "Kr–C": 0.656, "Molière": 0.735}, "formulas'_errors_in_%_of_r²SCAN's_area": {"ZBL": 23.0, "Kr–C": 11.0, "Molière": 24.5}, "nuclear_stopping": {"H on Ir": {"energy_in_the_laboratory_eV": 302, "eV_Å²": {"r²SCAN": 1.85, "ZBL": 2.27}}, "Ir on H": {"energy_in_the_laboratory_eV": 57507, "eV_Å²": {"r²SCAN": 353.0, "ZBL": 434.0}}}}, {"energy_eV": 1000, "area_Å²": {"r²SCAN": 0.231, "LDA": 0.231, "PBE0": 0.231, "ωB97M-V": 0.231, "Hartree–Fock": 0.231, "MP2": 0.231, "CCSD(T)": 0.231, "ZBL": 0.285, "Kr–C": 0.257, "Molière": 0.263}, "formulas'_errors_in_%_of_r²SCAN's_area": {"ZBL": 23.2, "Kr–C": 11.4, "Molière": 14.1}, "nuclear_stopping": {"H on Ir": {"energy_in_the_laboratory_eV": 1005, "eV_Å²": {"r²SCAN": 2.41, "ZBL": 2.97}}, "Ir on H": {"energy_in_the_laboratory_eV": 191691, "eV_Å²": {"r²SCAN": 459.0, "ZBL": 566.0}}}}, {"energy_eV": 3000, "area_Å²": {"r²SCAN": 0.0854, "LDA": 0.0854, "PBE0": 0.0854, "ωB97M-V": 0.0854, "Hartree–Fock": 0.0854, "MP2": 0.0853, "CCSD(T)": 0.0853, "ZBL": 0.103, "Kr–C": 0.0926, "Molière": 0.0899}, "formulas'_errors_in_%_of_r²SCAN's_area": {"ZBL": 20.2, "Kr–C": 8.5, "Molière": 5.3}, "nuclear_stopping": {"H on Ir": {"energy_in_the_laboratory_eV": 3016, "eV_Å²": {"r²SCAN": 2.67, "ZBL": 3.21}}, "Ir on H": {"energy_in_the_laboratory_eV": 575074, "eV_Å²": {"r²SCAN": 510.0, "ZBL": 612.0}}}}]}, "electronic_states": {"about": "In r²SCAN. The screening is the energy as a share of the bare nuclei's repulsion. The spin is the excess of electrons with one spin over those with the other, or 2S. Where S² is well over S(S + 1), the determinant mixes several spin states, and its spin needn't be the true ground state's. Other methods' spins are given where their lowest configuration's differs. A dipole is positive if the second atom's end is. The next configuration's energy is over the lowest's, and is given only where one that was run lies within 1 eV. It has to differ in its numbers of σ, π, δ or φ electrons, or of doubly filled orbitals.", "values": [{"distance_Å": 0.07, "screening": 0.527, "electrons": "27 σ, 32 π, 15 δ, 4 φ", "spin": 2, "S²": 2.0, "highest_filled_level_eV": -5.81, "dipole_D": -0.03, "next_configuration_eV": 0.33, "starts_tried": 17}, {"distance_Å": 0.1, "screening": 0.428, "electrons": "27 σ, 32 π, 15 δ, 4 φ", "spin": 2, "S²": 2.0, "highest_filled_level_eV": -5.86, "dipole_D": -0.03, "next_configuration_eV": 0.38, "starts_tried": 17}, {"distance_Å": 0.125, "screening": 0.366, "electrons": "27 σ, 32 π, 15 δ, 4 φ", "spin": 2, "S²": 2.0, "highest_filled_level_eV": -5.87, "dipole_D": -0.03, "next_configuration_eV": 0.43, "starts_tried": 18}, {"distance_Å": 0.15, "screening": 0.314, "electrons": "27 σ, 32 π, 15 δ, 4 φ", "spin": 2, "S²": 2.0, "highest_filled_level_eV": -5.86, "dipole_D": -0.03, "next_configuration_eV": 0.49, "starts_tried": 17}, {"distance_Å": 0.2, "screening": 0.232, "electrons": "27 σ, 32 π, 15 δ, 4 φ", "spin": 2, "S²": 2.0, "highest_filled_level_eV": -5.85, "dipole_D": -0.01, "next_configuration_eV": 0.59, "starts_tried": 16}, {"distance_Å": 0.25, "screening": 0.177, "electrons": "27 σ, 32 π, 15 δ, 4 φ", "spin": 2, "S²": 2.0, "highest_filled_level_eV": -5.85, "dipole_D": 0.02, "next_configuration_eV": 0.67, "starts_tried": 18}, {"distance_Å": 0.3, "screening": 0.139, "electrons": "27 σ, 32 π, 15 δ, 4 φ", "spin": 2, "S²": 2.0, "highest_filled_level_eV": -5.72, "dipole_D": 0.07, "next_configuration_eV": 0.75, "starts_tried": 17}, {"distance_Å": 0.35, "screening": 0.111, "electrons": "27 σ, 32 π, 15 δ, 4 φ", "spin": 2, "S²": 2.0, "highest_filled_level_eV": -5.55, "dipole_D": 0.12, "next_configuration_eV": 0.62, "starts_tried": 20}, {"distance_Å": 0.4, "screening": 0.0902, "electrons": "27 σ, 32 π, 15 δ, 4 φ", "spin": 2, "S²": 2.0, "highest_filled_level_eV": -5.35, "dipole_D": 0.15, "next_configuration_eV": 0.43, "starts_tried": 17}, {"distance_Å": 0.45, "screening": 0.0731, "electrons": "27 σ, 32 π, 15 δ, 4 φ", "spin": 2, "S²": 2.0, "highest_filled_level_eV": -5.17, "dipole_D": 0.17, "next_configuration_eV": 0.25, "starts_tried": 18}, {"distance_Å": 0.5, "screening": 0.0592, "electrons": "27 σ, 32 π, 15 δ, 4 φ", "spin": 2, "S²": 2.0, "highest_filled_level_eV": -5.01, "dipole_D": 0.19, "next_configuration_eV": 0.11, "starts_tried": 18}, {"distance_Å": 0.6, "screening": 0.0386, "electrons": "28 σ, 32 π, 14 δ, 4 φ", "spin": 0, "S²": 1.0, "highest_filled_level_eV": -6.5, "dipole_D": 0.44, "spin_in_other_methods": {"LDA": 2, "PBE0": 2, "ωB97M-V": 2, "Hartree–Fock": 2, "MP2": 2, "CCSD(T)": 2}, "next_configuration_eV": 0.05, "starts_tried": 15}, {"distance_Å": 0.7, "screening": 0.025, "electrons": "28 σ, 32 π, 14 δ, 4 φ", "spin": 0, "S²": 1.0, "highest_filled_level_eV": -6.5, "dipole_D": 0.53, "spin_in_other_methods": {"LDA": 2, "PBE0": 2, "ωB97M-V": 2, "Hartree–Fock": 2, "MP2": 2, "CCSD(T)": 2}, "next_configuration_eV": 0.09, "starts_tried": 15}, {"distance_Å": 0.8, "screening": 0.0156, "electrons": "28 σ, 32 π, 14 δ, 4 φ", "spin": 0, "S²": 1.0, "highest_filled_level_eV": -6.47, "dipole_D": 0.63, "spin_in_other_methods": {"LDA": 2, "PBE0": 2, "ωB97M-V": 2, "Hartree–Fock": 2, "MP2": 2, "CCSD(T)": 2}, "next_configuration_eV": 0.06, "starts_tried": 15}, {"distance_Å": 0.9, "screening": 0.00908, "electrons": "27 σ, 32 π, 15 δ, 4 φ", "spin": 2, "S²": 2.0, "highest_filled_level_eV": -4.7, "dipole_D": 0.66, "next_configuration_eV": 0.01, "starts_tried": 18}, {"distance_Å": 1.0, "screening": 0.00438, "electrons": "27 σ, 32 π, 15 δ, 4 φ", "spin": 2, "S²": 2.0, "highest_filled_level_eV": -4.73, "dipole_D": 0.8, "next_configuration_eV": 0.09, "starts_tried": 18}, {"distance_Å": 1.1, "screening": 0.00103, "electrons": "27 σ, 32 π, 15 δ, 4 φ", "spin": 2, "S²": 2.0, "highest_filled_level_eV": -4.76, "dipole_D": 0.92, "next_configuration_eV": 0.16, "starts_tried": 18}, {"distance_Å": 1.2, "screening": -0.00134, "electrons": "27 σ, 32 π, 15 δ, 4 φ", "spin": 2, "S²": 2.0, "highest_filled_level_eV": -4.8, "dipole_D": 1.02, "next_configuration_eV": 0.23, "starts_tried": 19}, {"distance_Å": 1.3, "screening": -0.00296, "electrons": "27 σ, 32 π, 15 δ, 4 φ", "spin": 2, "S²": 2.0, "highest_filled_level_eV": -4.84, "dipole_D": 1.11, "next_configuration_eV": 0.29, "starts_tried": 20}]}, "convergence_with_the_basis": [{"distance_Å": 0.125, "r²SCAN_eV": {"double_zeta": 3250.1, "triple_zeta": 3248.3, "quadruple_zeta": 3248.0}, "triple_over_quadruple_in_%": 0.0}, {"distance_Å": 0.35, "r²SCAN_eV": {"double_zeta": 353.8, "triple_zeta": 353.1, "quadruple_zeta": 352.9}, "triple_over_quadruple_in_%": 0.1}, {"distance_Å": 0.7, "r²SCAN_eV": {"double_zeta": 39.78, "triple_zeta": 39.54, "quadruple_zeta": 39.33}, "triple_over_quadruple_in_%": 0.5}, {"distance_Å": 1.0, "r²SCAN_eV": {"double_zeta": 5.007, "triple_zeta": 4.861, "quadruple_zeta": 4.823}, "triple_over_quadruple_in_%": 0.8}], "against_VASP": {"about": "How close VASP's PAW files can come. These are other runs than those above: r²SCAN without spin and with Fermi smearing of 0.3 eV, for the pair and its atoms, so that both codes treat spin and occupations alike. The values are free energies. VASP had its PBE-made files, a cubic box of 11 Å and the stated cutoff. Its error is against PySCF with all electrons, and includes those of its frozen cores, its overlapping spheres, its cutoff and its box, and that of PySCF's basis. The box's reached 3.5% in tests with Cs, at 3 eV. VASP's error is given as a percentage only where the all-electron repulsion is over 3 eV. A null is a run that didn't converge or finish, as VASP's may not where its spheres overlap far.", "values": [{"distance_Å": 0.45, "all_electrons_eV": 178.6, "VASP_eV": {"H and Ir at 400 eV": 121.4, "H_h_GW and Ir_sv_GW at 900 eV": 164.5}, "error_in_%": {"H and Ir at 400 eV": -32.0, "H_h_GW and Ir_sv_GW at 900 eV": -7.9}}, {"distance_Å": 0.5, "all_electrons_eV": 129.7, "VASP_eV": {"H and Ir at 400 eV": 95.39, "H_h_GW and Ir_sv_GW at 900 eV": 123.9}, "error_in_%": {"H and Ir at 400 eV": -26.5, "H_h_GW and Ir_sv_GW at 900 eV": -4.5}}, {"distance_Å": 0.6, "all_electrons_eV": 69.97, "VASP_eV": {"H and Ir at 400 eV": 58.57, "H_h_GW and Ir_sv_GW at 900 eV": 70.25}, "error_in_%": {"H and Ir at 400 eV": -16.3, "H_h_GW and Ir_sv_GW at 900 eV": 0.4}}, {"distance_Å": 0.7, "all_electrons_eV": 38.16, "VASP_eV": {"H and Ir at 400 eV": 35.01, "H_h_GW and Ir_sv_GW at 900 eV": 39.21}, "error_in_%": {"H and Ir at 400 eV": -8.3, "H_h_GW and Ir_sv_GW at 900 eV": 2.8}}, {"distance_Å": 0.8, "all_electrons_eV": 20.29, "VASP_eV": {"H and Ir at 400 eV": 19.77, "H_h_GW and Ir_sv_GW at 900 eV": 20.98}, "error_in_%": {"H and Ir at 400 eV": -2.5, "H_h_GW and Ir_sv_GW at 900 eV": 3.4}}, {"distance_Å": 0.9, "all_electrons_eV": 9.816, "VASP_eV": {"H and Ir at 400 eV": 9.97, "H_h_GW and Ir_sv_GW at 900 eV": 10.12}, "error_in_%": {"H and Ir at 400 eV": 1.6, "H_h_GW and Ir_sv_GW at 900 eV": 3.1}}, {"distance_Å": 1.0, "all_electrons_eV": 3.531, "VASP_eV": {"H and Ir at 400 eV": 3.767, "H_h_GW and Ir_sv_GW at 900 eV": 3.613}, "error_in_%": {"H and Ir at 400 eV": 6.7, "H_h_GW and Ir_sv_GW at 900 eV": 2.3}}, {"distance_Å": 1.1, "all_electrons_eV": -0.265, "VASP_eV": {"H and Ir at 400 eV": -0.076, "H_h_GW and Ir_sv_GW at 900 eV": -0.259}}, {"distance_Å": 1.2, "all_electrons_eV": -2.518, "VASP_eV": {"H and Ir at 400 eV": -2.385, "H_h_GW and Ir_sv_GW at 900 eV": -2.522}}, {"distance_Å": 1.3, "all_electrons_eV": -3.789, "VASP_eV": {"H and Ir at 400 eV": -3.699, "H_h_GW and Ir_sv_GW at 900 eV": -3.788}}, {"distance_Å": 1.4, "all_electrons_eV": -4.432, "VASP_eV": {"H and Ir at 400 eV": -4.369, "H_h_GW and Ir_sv_GW at 900 eV": -4.425}}, {"distance_Å": 1.5, "all_electrons_eV": -4.671, "VASP_eV": {"H and Ir at 400 eV": -4.623, "H_h_GW and Ir_sv_GW at 900 eV": -4.661}}, {"distance_Å": 1.6, "all_electrons_eV": -4.655, "VASP_eV": {"H and Ir at 400 eV": -4.617, "H_h_GW and Ir_sv_GW at 900 eV": -4.644}}]}, "run_times": ["a free atom's levels in PySCF, in r²SCAN and then Hartree–Fock, to choose its frozen core, 2 runs (1 atoms): 2 to 10 s each on 16 vCPUs (AMD EPYC).", "all-electron runs of a free atom in PySCF: a search of its configurations in r²SCAN, and then LDA, PBE0, ωB97M-V, Hartree–Fock, MP2 and CCSD(T), 2 runs (1 atoms): 9 to 357 s each on 16 vCPUs (AMD EPYC).", "all-electron runs of the pair at each distance in PySCF: a search of its configurations in r²SCAN, and then LDA, PBE0, ωB97M-V, Hartree–Fock, MP2 and CCSD(T) (2 atoms): 3,156 s on 32 vCPUs (AMD EPYC).", "a search of the pair's configurations, in all-electron Hartree–Fock in PySCF (2 atoms): 1,793 s on 16 vCPUs (Intel Xeon).", "all-electron runs of a free atom in PySCF, from each high-spin filling of its s and d orbitals: r²SCAN, LDA, PBE0, ωB97M-V, Hartree–Fock, MP2 and CCSD(T) (1 atoms): 958 s on 16 vCPUs (AMD EPYC).", "all-electron r²SCAN single points without spin in PySCF, of the pair and its atoms (2 atoms): 76 s on 16 vCPUs (AMD EPYC)."]}